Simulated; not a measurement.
{"formula": "Yb2Cu2Al", "space_group": "Immm", "property": "Bader charges", "method": {"name": "r²SCAN, with Bader's analysis of the density", "program": "our DFT code", "known_error": "In our tests on over 100 crystals, our DFT code's and VASP's mean charges of an element differed by 0.01 e in the median, and by about 0.3 e at most, in perchlorates, where our DFT code's match a calculation with all the electrons."}, "notes": ["A Bader charge is not an oxidation state: in a salt it's usually smaller, and in an alloy it also counts how the atoms share the space.", "Our own script averages the atoms' charges, and gives any maximum of the density on a bond between two like atoms of a non-metal or metalloid to those atoms.", "Electrons between the atoms, as in an electride, count as an atom's unless the density has a maximum there.", "The values leave out spin–orbit coupling.", "The remaining notes are on the crystal's structure and ground state.", "r²SCAN binds trivalent Yb too weakly, by about 0.6 eV for each Yb atom beyond its usual error, and divalent YbCl₂ by 0.4, in our tests against measurement. It also puts Yb's filled 4f levels too high, which narrows the gap of a compound of divalent Yb or closes it."], "caution": "The crystal's structure or ground state is in some doubt; see the notes after the results.", "values": {"mean_charges_e": {"Yb": 1.24, "Cu": -1.26, "Al": 0.03}, "mean_basin_volumes_Å3": {"Yb": 17.6, "Cu": 21.7, "Al": 19.8}}, "structure": {"cell": {"a": 4.219, "b": 5.43, "c": 8.583}, "sites": [["Yb", "4i", 0, 0, 0.299], ["Cu", "4g", 0, 0.2673, 0], ["Al", "2b", 0, 0.5, 0.5]], "relaxed_in": "r²SCAN", "starting_structure": "a calculated one from the Alexandria database"}, "ground_state": {"method": "r²SCAN", "program": "our DFT code", "energy_above_hull_meV_per_atom": 0, "magnetic_order": "none"}, "notes_on_the_results": {"notes": ["The remaining notes are on the crystal's structure and ground state.", "Spin–orbit coupling takes the ground state's density of states at the Fermi level from 0.85 to 1.90 per eV per atom. So large a change may come from a sharp peak, and is then unreliable."]}, "run_times": {"this_property": ["Our DFT code, r²SCAN single point with Bader charges (5 atoms, 864 k-points): 15 s on 4 vCPUs (AMD EPYC)."]}}